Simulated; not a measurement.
{"formula": "SrLa2", "space_group": "P-3m1", "property": "plasma frequency and Fermi velocity", "method": {"name": "r²SCAN", "program": "The DFT code and BoltzTraP2 26.3.1", "known_error": "In our tests on 28 metals, its plasma frequencies missed the measured ones by 13% in the median and were mostly too high, most of all in the magnets Fe and FeSn, at 1.7 and 2.6 times the measured."}, "notes": ["BoltzTraP2 interpolated the bands from 231 irreducible k-points. The sums over the Fermi surface are at 300 K, without spin–orbit coupling. The plasma frequency is Drude's, unscreened. All electrons are taken to have one mean free path λ, which isn't calculated. Correlations that make electrons heavier are left out.", "These are the figures of the magnetic order that is given, and can change much with that order.", "The remaining notes are on the crystal's structure and ground state.", "r²SCAN can give a metal moments that are too large, or that the real one lacks, and can choose the wrong order."], "values": {"plasma_frequency_eV": 1.77, "rms_fermi_velocity_1e5_m_per_s": 2.45, "resistivity_times_mean_free_path_1e-16_ohm_m2": 40.9, "lowest_plasma_frequency_eV": 1.68, "highest_plasma_frequency_eV": 1.95, "resistivity_times_mean_free_path_along_best_axis_1e-16_ohm_m2": 35.4, "resistivity_times_mean_free_path_along_worst_axis_1e-16_ohm_m2": 44.4}, "structure": {"cell": {"a": 3.934, "c": 9.934}, "sites": [["Sr", "1a", 0, 0, 0], ["La", "2d", "1/3", "2/3", 0.3524]], "relaxed_in": "r²SCAN", "starting_structure": "a calculated one from the Alexandria database"}, "ground_state": {"method": "r²SCAN", "program": "dft", "energy_above_hull_meV_per_atom": 68, "magnetic_order": "antiferromagnetic"}, "notes_on_the_results": {"notes": ["The plasma frequency is 1.68 eV in the ab plane and 1.95 along c, with a root mean square of 1.77. On their own k-mesh, these sums have 0.89 states per eV and atom at the Fermi level.", "The resistivity times λ is 44.4 × 10⁻¹⁶ Ω m² in the ab plane and 35.4 along c, with a harmonic mean of 40.9."]}, "run_times": {"this_property": ["r²SCAN single point with band energies, 5 runs (6 atoms, 441 k-points, spin-polarised): from 9 s (bands at 38 k-points) to 49 s (bands at 231 k-points) on 16 vCPUs, summing to 2.8 min.", "BoltzTraP2, band interpolation and Boltzmann transport, 3 runs (6 atoms, 20 bands): from 4 s (38 irreducible k-points) to 6 s (231 irreducible k-points) on 4 vCPUs (AMD EPYC), summing to 15 s.", "Together these used 45 vCPU-minutes."]}}